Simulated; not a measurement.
{"series": "A free film of wurtzite (P6₃mc) AlN with (11-20) faces, at its crystal's own lattice, bare", "what_changes": "the thickness", "about": "These values are gathered from the members' own records, and the series may have further members that aren't given here. A pair of members is compared in the methods that have both. The methods disagree on it if two put it in opposite orders, each by more than any stated margin, and it's otherwise too close to tell if one is within that margin. Signs are counted likewise. A percentage is null where the mean size is within the margin. Agreement between methods doesn't show that they're right.", "quantities": [{"quantity": "the mean surface energy of its two faces, in J/m²", "methods_and_checks": ["Single points, in VASP unless another code is named, on r²SCAN+rVV10 structures that the learned potential PET-MAD searched, at 0 K with static nuclei. One-shot HSE06 is HSE06's energy and levels on r²SCAN+rVV10's orbitals, without self-consistency. r²SCAN+rVV10's bare surface energies, as means over Wulff shapes, against 17 measured on oxides, nearly all by calorimetry on powders: 28% off on average (our mark is 25%), and 7 are too large in size; the changes between them are 79% off (mark 50%), and 37 of 49 go the right way. This missed our marks. The measurements disagree too: monoclinic ZrO2 has 3.45 J/m² by its heat of solution (Radha et al., 2009), and 1.93 by that of adsorbing water (Drazin and Castro, 2015). r²SCAN+rVV10's shifts of the outer atoms, against 18 from diffraction on TiO2, Al2O3, MgO and ZnO: 64% off on average (our mark is 40%), and 12 are too large in size; 16 of 18 have the right sign. This missed our marks. A search with twice the effort, from another seed, found a lower form, by over 0.02 J/m², in 0 of 40 bare films that keep their phase. The largest gain was 0.00 J/m², or 0% of their mean surface energy. The records give the forms so found, but a film with no such start may have missed as much."], "members": [{"member": "3 layers", "r²SCAN+rVV10": 2.809, "r²SCAN": 2.63, "PBEsol": 2.523, "LDA": 2.666, "one-shot HSE06": 2.542, "HSE06": 2.536}, {"member": "5 layers", "r²SCAN+rVV10": 2.743, "r²SCAN": 2.549, "PBEsol": 2.45, "LDA": 2.587, "one-shot HSE06": 2.458, "HSE06": 2.452}, {"member": "7 layers", "r²SCAN+rVV10": 2.742, "r²SCAN": 2.544, "PBEsol": 2.445, "LDA": 2.582, "one-shot HSE06": 2.454, "PBEsol in Quantum ESPRESSO": 2.485}, {"member": "8 layers", "r²SCAN+rVV10": 2.742, "r²SCAN": 2.543, "PBEsol": 2.445, "LDA": 2.581, "one-shot HSE06": 2.453}, {"member": "10 layers", "r²SCAN+rVV10": 2.743, "r²SCAN": 2.542, "PBEsol": 2.444, "LDA": 2.581, "one-shot HSE06": 2.453}, {"member": "12 layers", "r²SCAN+rVV10": 2.744, "r²SCAN": 2.542, "PBEsol": 2.443, "LDA": 2.581, "one-shot HSE06": 2.452}, {"member": "16 layers", "r²SCAN+rVV10": 2.742, "r²SCAN": 2.541, "PBEsol": 2.443, "LDA": 2.58, "one-shot HSE06": 2.451}], "agreement": {"margin": 0.02, "all methods": {"on_each_member's_sign": {"agree": 7, "disagree": 0}, "on_each_pair's_order": {"agree": 6, "disagree": 0, "too_close_to_tell": 15}}, "r²SCAN against r²SCAN+rVV10": {"on_each_member's_sign": {"agree": 7, "disagree": 0}, "on_each_pair's_order": {"agree": 6, "disagree": 0, "too_close_to_tell": 15}, "mean_difference": -0.196, "mean_absolute_difference_as_percent_of_the_mean_size": 7.1, "mean_absolute_difference_in_changes_between_members_as_percent_of_their_mean_size": null}, "PBEsol against r²SCAN+rVV10": {"on_each_member's_sign": {"agree": 7, "disagree": 0}, "on_each_pair's_order": {"agree": 6, "disagree": 0, "too_close_to_tell": 15}, "mean_difference": -0.296, "mean_absolute_difference_as_percent_of_the_mean_size": 10.8, "mean_absolute_difference_in_changes_between_members_as_percent_of_their_mean_size": null}, "LDA against r²SCAN+rVV10": {"on_each_member's_sign": {"agree": 7, "disagree": 0}, "on_each_pair's_order": {"agree": 6, "disagree": 0, "too_close_to_tell": 15}, "mean_difference": -0.158, "mean_absolute_difference_as_percent_of_the_mean_size": 5.7, "mean_absolute_difference_in_changes_between_members_as_percent_of_their_mean_size": null}, "one-shot HSE06 against r²SCAN+rVV10": {"on_each_member's_sign": {"agree": 7, "disagree": 0}, "on_each_pair's_order": {"agree": 6, "disagree": 0, "too_close_to_tell": 15}, "mean_difference": -0.286, "mean_absolute_difference_as_percent_of_the_mean_size": 10.4, "mean_absolute_difference_in_changes_between_members_as_percent_of_their_mean_size": null}, "HSE06 against r²SCAN+rVV10": {"on_each_member's_sign": {"agree": 2, "disagree": 0}, "on_each_pair's_order": {"agree": 1, "disagree": 0}, "mean_difference": -0.282, "mean_absolute_difference_as_percent_of_the_mean_size": 10.2, "mean_absolute_difference_in_changes_between_members_as_percent_of_their_mean_size": 27.3}}}, {"quantity": "the film's energy over the compound's usual crystal, in meV per cation", "methods_and_checks": ["Single points, in VASP unless another code is named, on r²SCAN+rVV10 structures that the learned potential PET-MAD searched, at 0 K with static nuclei. One-shot HSE06 is HSE06's energy and levels on r²SCAN+rVV10's orbitals, without self-consistency. r²SCAN+rVV10's bare surface energies, as means over Wulff shapes, against 17 measured on oxides, nearly all by calorimetry on powders: 28% off on average (our mark is 25%), and 7 are too large in size; the changes between them are 79% off (mark 50%), and 37 of 49 go the right way. This missed our marks. The measurements disagree too: monoclinic ZrO2 has 3.45 J/m² by its heat of solution (Radha et al., 2009), and 1.93 by that of adsorbing water (Drazin and Castro, 2015). r²SCAN+rVV10's shifts of the outer atoms, against 18 from diffraction on TiO2, Al2O3, MgO and ZnO: 64% off on average (our mark is 40%), and 12 are too large in size; 16 of 18 have the right sign. This missed our marks. A search with twice the effort, from another seed, found a lower form, by over 0.02 J/m², in 0 of 40 bare films that keep their phase. The largest gain was 0.00 J/m², or 0% of their mean surface energy. The records give the forms so found, but a film with no such start may have missed as much."], "members": [{"member": "3 layers", "r²SCAN+rVV10": 1560.5, "r²SCAN": 1461.0, "PBEsol": 1401.3, "LDA": 1480.9, "one-shot HSE06": 1412.1, "HSE06": 1408.7}, {"member": "5 layers", "r²SCAN+rVV10": 914.1, "r²SCAN": 849.5, "PBEsol": 816.4, "LDA": 862.1, "one-shot HSE06": 819.3, "HSE06": 817.3}, {"member": "7 layers", "r²SCAN+rVV10": 652.7, "r²SCAN": 605.5, "PBEsol": 582.1, "LDA": 614.6, "one-shot HSE06": 584.1}, {"member": "8 layers", "r²SCAN+rVV10": 571.2, "r²SCAN": 529.6, "PBEsol": 509.2, "LDA": 537.6, "one-shot HSE06": 510.9}, {"member": "10 layers", "r²SCAN+rVV10": 457.1, "r²SCAN": 423.7, "PBEsol": 407.3, "LDA": 430.0, "one-shot HSE06": 408.7}, {"member": "12 layers", "r²SCAN+rVV10": 381.0, "r²SCAN": 353.0, "PBEsol": 339.3, "LDA": 358.3, "one-shot HSE06": 340.5}, {"member": "16 layers", "r²SCAN+rVV10": 285.6, "r²SCAN": 264.6, "PBEsol": 254.4, "LDA": 268.6, "one-shot HSE06": 255.3}], "agreement": {"margin": 3.0, "all methods": {"on_each_member's_sign": {"agree": 7, "disagree": 0}, "on_each_pair's_order": {"agree": 21, "disagree": 0}}, "r²SCAN against r²SCAN+rVV10": {"on_each_member's_sign": {"agree": 7, "disagree": 0}, "on_each_pair's_order": {"agree": 21, "disagree": 0}, "mean_difference": -47.9, "mean_absolute_difference_as_percent_of_the_mean_size": 7.0, "mean_absolute_difference_in_changes_between_members_as_percent_of_their_mean_size": 6.3}, "PBEsol against r²SCAN+rVV10": {"on_each_member's_sign": {"agree": 7, "disagree": 0}, "on_each_pair's_order": {"agree": 21, "disagree": 0}, "mean_difference": -73.2, "mean_absolute_difference_as_percent_of_the_mean_size": 10.6, "mean_absolute_difference_in_changes_between_members_as_percent_of_their_mean_size": 10.2}, "LDA against r²SCAN+rVV10": {"on_each_member's_sign": {"agree": 7, "disagree": 0}, "on_each_pair's_order": {"agree": 21, "disagree": 0}, "mean_difference": -38.6, "mean_absolute_difference_as_percent_of_the_mean_size": 5.6, "mean_absolute_difference_in_changes_between_members_as_percent_of_their_mean_size": 5.1}, "one-shot HSE06 against r²SCAN+rVV10": {"on_each_member's_sign": {"agree": 7, "disagree": 0}, "on_each_pair's_order": {"agree": 21, "disagree": 0}, "mean_difference": -70.2, "mean_absolute_difference_as_percent_of_the_mean_size": 10.2, "mean_absolute_difference_in_changes_between_members_as_percent_of_their_mean_size": 9.5}, "HSE06 against r²SCAN+rVV10": {"on_each_member's_sign": {"agree": 2, "disagree": 0}, "on_each_pair's_order": {"agree": 1, "disagree": 0}, "mean_difference": -124.0, "mean_absolute_difference_as_percent_of_the_mean_size": 10.0, "mean_absolute_difference_in_changes_between_members_as_percent_of_their_mean_size": 8.5}}}, {"quantity": "the film's gap, in eV", "methods_and_checks": ["Single points, in VASP unless another code is named, on r²SCAN+rVV10 structures that the learned potential PET-MAD searched, at 0 K with static nuclei. One-shot HSE06 is HSE06's energy and levels on r²SCAN+rVV10's orbitals, without self-consistency. The crystals' ionisation energies in HSE06, one-shot or self-consistent, against 9 from photoemission on oxides and GaN: 7% off on average (our mark is 10%), and 3 are too large in size; the changes between them are 71% off (mark 50%), and 24 of 27 go the right way. This missed our marks. A search with twice the effort, from another seed, found a lower form, by over 0.02 J/m², in 0 of 40 bare films that keep their phase. The largest gain was 0.00 J/m², or 0% of their mean surface energy. The records give the forms so found, but a film with no such start may have missed as much. One-shot gaps are wider than self-consistent ones by 10% in TiO2, 32% in CeO2, and within 5% of them in our other compounds that had both."], "members": [{"member": "3 layers", "r²SCAN+rVV10": 2.52, "one-shot HSE06": 3.22, "HSE06": 3.23}, {"member": "5 layers", "r²SCAN+rVV10": 3.25, "one-shot HSE06": 3.96, "HSE06": 3.98}, {"member": "7 layers", "r²SCAN+rVV10": 3.54, "one-shot HSE06": 4.26}, {"member": "8 layers", "r²SCAN+rVV10": 3.66, "one-shot HSE06": 4.39}, {"member": "10 layers", "r²SCAN+rVV10": 3.72, "one-shot HSE06": 4.45}, {"member": "12 layers", "r²SCAN+rVV10": 3.75, "one-shot HSE06": 4.48}, {"member": "16 layers", "r²SCAN+rVV10": 3.76, "one-shot HSE06": 4.5}], "agreement": {"margin": 0.05, "all methods": {"on_each_member's_sign": {"agree": 7, "disagree": 0}, "on_each_pair's_order": {"agree": 18, "disagree": 0, "too_close_to_tell": 3}}, "one-shot HSE06 against r²SCAN+rVV10": {"on_each_member's_sign": {"agree": 7, "disagree": 0}, "on_each_pair's_order": {"agree": 18, "disagree": 0, "too_close_to_tell": 3}, "mean_difference": 0.723, "mean_absolute_difference_as_percent_of_the_mean_size": 20.9, "mean_absolute_difference_in_changes_between_members_as_percent_of_their_mean_size": 3.5}, "HSE06 against r²SCAN+rVV10": {"on_each_member's_sign": {"agree": 2, "disagree": 0}, "on_each_pair's_order": {"agree": 1, "disagree": 0}, "mean_difference": 0.72, "mean_absolute_difference_as_percent_of_the_mean_size": 25.0, "mean_absolute_difference_in_changes_between_members_as_percent_of_their_mean_size": 2.7}}}, {"quantity": "the crystal's ionisation energy through the film's faces, as their mean, in eV", "methods_and_checks": ["Single points, in VASP unless another code is named, on r²SCAN+rVV10 structures that the learned potential PET-MAD searched, at 0 K with static nuclei. One-shot HSE06 is HSE06's energy and levels on r²SCAN+rVV10's orbitals, without self-consistency. The crystals' ionisation energies in HSE06, one-shot or self-consistent, against 9 from photoemission on oxides and GaN: 7% off on average (our mark is 10%), and 3 are too large in size; the changes between them are 71% off (mark 50%), and 24 of 27 go the right way. This missed our marks. A search with twice the effort, from another seed, found a lower form, by over 0.02 J/m², in 0 of 40 bare films that keep their phase. The largest gain was 0.00 J/m², or 0% of their mean surface energy. The records give the forms so found, but a film with no such start may have missed as much. One-shot gaps are wider than self-consistent ones by 10% in TiO2, 32% in CeO2, and within 5% of them in our other compounds that had both."], "members": [{"member": "3 layers", "r²SCAN+rVV10": 5.97, "one-shot HSE06": 6.54, "HSE06": 6.41}, {"member": "5 layers", "r²SCAN+rVV10": 6.37, "one-shot HSE06": 6.93, "HSE06": 6.81}, {"member": "7 layers", "r²SCAN+rVV10": 6.26, "one-shot HSE06": 6.83}, {"member": "8 layers", "r²SCAN+rVV10": 6.25, "one-shot HSE06": 6.82}, {"member": "10 layers", "r²SCAN+rVV10": 6.22, "one-shot HSE06": 6.78}, {"member": "12 layers", "r²SCAN+rVV10": 6.23, "one-shot HSE06": 6.79}, {"member": "16 layers", "r²SCAN+rVV10": 6.23, "one-shot HSE06": 6.79}], "agreement": {"margin": 0.05, "all methods": {"on_each_member's_sign": {"agree": 7, "disagree": 0}, "on_each_pair's_order": {"agree": 11, "disagree": 0, "too_close_to_tell": 10}}, "one-shot HSE06 against r²SCAN+rVV10": {"on_each_member's_sign": {"agree": 7, "disagree": 0}, "on_each_pair's_order": {"agree": 11, "disagree": 0, "too_close_to_tell": 10}, "mean_difference": 0.564, "mean_absolute_difference_as_percent_of_the_mean_size": 9.1, "mean_absolute_difference_in_changes_between_members_as_percent_of_their_mean_size": 4.6}, "HSE06 against r²SCAN+rVV10": {"on_each_member's_sign": {"agree": 2, "disagree": 0}, "on_each_pair's_order": {"agree": 1, "disagree": 0}, "mean_difference": 0.44, "mean_absolute_difference_as_percent_of_the_mean_size": 7.1, "mean_absolute_difference_in_changes_between_members_as_percent_of_their_mean_size": 0.0}}}, {"quantity": "the mean surface stress, in N/m", "methods_and_checks": ["Single points, in VASP unless another code is named, on r²SCAN+rVV10 structures that the learned potential PET-MAD searched, at 0 K with static nuclei. One-shot HSE06 is HSE06's energy and levels on r²SCAN+rVV10's orbitals, without self-consistency. It hasn't been checked against measurements. A search with twice the effort, from another seed, found a lower form, by over 0.02 J/m², in 0 of 40 bare films that keep their phase. The largest gain was 0.00 J/m², or 0% of their mean surface energy. The records give the forms so found, but a film with no such start may have missed as much."], "members": [{"member": "3 layers", "r²SCAN+rVV10": -0.1}, {"member": "5 layers", "r²SCAN+rVV10": -0.74}, {"member": "7 layers", "r²SCAN+rVV10": -0.79}, {"member": "8 layers", "r²SCAN+rVV10": -0.79}, {"member": "10 layers", "r²SCAN+rVV10": -0.79}, {"member": "12 layers", "r²SCAN+rVV10": -0.73}, {"member": "16 layers", "r²SCAN+rVV10": -0.76}]}, {"quantity": "the polar shift in the film's middle, as a percentage of the crystal's", "methods_and_checks": ["Single points, in VASP unless another code is named, on r²SCAN+rVV10 structures that the learned potential PET-MAD searched, at 0 K with static nuclei. One-shot HSE06 is HSE06's energy and levels on r²SCAN+rVV10's orbitals, without self-consistency. It hasn't been checked against measurements. A search with twice the effort, from another seed, found a lower form, by over 0.02 J/m², in 0 of 40 bare films that keep their phase. The largest gain was 0.00 J/m², or 0% of their mean surface energy. The records give the forms so found, but a film with no such start may have missed as much."], "members": [{"member": "3 layers", "r²SCAN+rVV10": 100.0}, {"member": "5 layers", "r²SCAN+rVV10": 100.0}, {"member": "7 layers", "r²SCAN+rVV10": 100.0}, {"member": "8 layers", "r²SCAN+rVV10": 100.0}, {"member": "10 layers", "r²SCAN+rVV10": 100.0}, {"member": "12 layers", "r²SCAN+rVV10": 100.0}, {"member": "16 layers", "r²SCAN+rVV10": 100.0}]}]}